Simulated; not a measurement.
{"formula": "TiPdCuGa", "space_group": "F-43m", "property": "optical response and colour of a metal", "method": {"name": "r²SCAN", "program": "dft", "known_error": "In our tests on 21 metals, its reflectance near 633 nm missed the measured one by 4 percentage points in the median, but by 19 to 28 in copper, TiN and AuAl₂, and in an earlier test by 38 in VN."}, "notes": ["The spectrum is that of independent particles, without local fields or spin–orbit coupling. The free electrons' damping isn't calculated, but taken as 0.1 eV. The transitions between bands are smeared by 0.1 eV, and their lifetimes, which would smooth peaks and dips, are left out.", "A reflectance is a flat surface's at normal incidence, and the colour is that of its mirror reflection in daylight. They and ε are means over polarisations. The film is free-standing and has that mean ε, and the sunlight is AM1.5G. The sphere is far smaller than the wavelength, and a value for a range is a mean over photon energy. The dip is the lowest clear local minimum from 390 to 750 nm, and its place is only rough.", "r²SCAN puts the filled d bands of Cu too high, so any transitions from them begin too low, in a true metal by some tenths of an eV.", "The lowest plasmon is taken as the first energy at which ε₁ rises through zero with an ε₂ under 2, or under 5 if that zero is sharp. The strongest peak of energy loss can lie far higher. Over 8 eV ε₁ often grazes zero, so the plasmon can be many eV wide, and another zero could have counted. Its energy hasn't been tested against measurement."], "structure": {"cell": {"a": 6.096}, "sites": [["Ti", "4a", 0, 0, 0], ["Pd", "4c", 0.25, 0.25, 0.25], ["Cu", "4d", 0.75, 0.75, 0.75], ["Ga", "4b", 0.5, 0.5, 0.5]], "relaxed_in": "r²SCAN", "starting_structure": "a calculated one from the Alexandria database"}, "values": {"unscreened_plasma_energy_of_free_electrons_eV": 3.25, "lowest_plasmon_eV": 14.52, "interband_onset_eV": 0.45, "reflectance_percent": {"450 nm": 43, "550 nm": 41, "633 nm": 44, "650 nm": 46}, "permittivity_at_633_nm": {"ε1": 3.2, "ε2": 14}, "dip_in_reflectance": {"wavelength_nm": 500, "reflectance_percent": 39}, "interband_ε2": {"0.5 eV": 3.5, "0.75 eV": 32, "1 eV": 39, "1.25 eV": 36, "1.5 eV": 24, "2 eV": 13, "3 eV": 17, "5 eV": 9.8}, "colour_CIELAB": {"L*": 70, "a*": 4, "b*": -1, "C*": 4}, "sunlight_absorbed_by_an_opaque_piece_percent": 49, "daylight_through_a_10_nm_film_percent": 33, "absorption_of_a_small_sphere_in_water_um2_per_um3": {"400 to 700 nm": 12, "700 to 1350 nm": 5.1}, "mean_interband_ε2_from_800_to_2500_nm": 30}, "ground_state": {"method": "r²SCAN", "program": "dft", "energy_above_hull_meV_per_atom": 24, "magnetic_order": "none"}, "notes_on_the_results": {"notes": ["The mean ε₁ first rises through zero at 0.46 eV, but with an ε₂ of 12 that is too damped to count as a plasmon. The lowest zero that is sharp, or has little loss, is the plasmon at 14.52 eV.", "Up to 8 eV, the mean ε₂ of the transitions between bands has local peaks of 42 at 1.1 eV, 21 at 3.4 eV and 19 at 4.4 eV. It first reaches 1 at 0.45 eV. A clear window, in which it stays under 1 just above the plasmon, is looked for only where the plasmon lies under 5 eV.", "Between 0.5 and 5 eV, a small sphere of it in water absorbs with its most prominent peak at 2.28 eV, where its cross-section for each volume is 13 μm² per μm³ and ε is 5.7 + 12i. By 5 eV that cross-section has risen further, to 55. The sphere's plasmon needs ε₁ near −3.5 and a small ε₂."]}, "run_times": {"this_property": ["r²SCAN single point with independent-particle optics (4 atoms, 1,024 k-points, 61 bands, k·p interpolation between the k-points): 25 s on 4 vCPUs (AMD EPYC)."]}}